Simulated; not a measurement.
{"material": "amorphous La₃₁Ge₂₇Ti₂₇Ta₁₅ oxide", "nominal_atomic_percent": {"Ge": 9.25, "La": 10.62, "O": 65.75, "Ta": 5.14, "Ti": 9.25}, "how_its_cells_were_made": "The learned potential PET-MAD-S 1.6 cooled 6 melts of about 99 atoms (starting temperature 3500 to 4200 K) at 77 to 91 K/ps, with its pressure corrected to DFT's, to 45% of their starting temperature, and then to 300 K in a few ps. VASP, in r²SCAN+rVV10 without spin, then relaxed each glass's atoms and volume at 0 K. Springs kept the hot anions from pairing. So fast a quench leaves more disorder than a real glass has, and the composition may really crystallise or unmix.", "cell": "Number 1 of 6. One cell's values scatter about the glass's.", "atoms_in_the_cell": {"Ge": 9, "La": 11, "O": 65, "Ta": 5, "Ti": 9}, "structure": {"method": "A learned potential's quench, last relaxed in r²SCAN+rVV10 by our DFT code.", "cubic_cell_side_angstrom": 11.051, "positions_angstrom": {"Ge": [[10.43, 0.01, 5.69], [1.02, 2.58, 5.62], [7.0, 4.95, 1.32], [7.29, 8.01, 6.75], [5.99, 1.4, 8.2], [0.49, 4.82, 10.52], [8.06, 3.25, 9.51], [1.5, 9.07, 6.92], [3.55, 4.19, 0.46]], "La": [[2.86, 1.68, 3.14], [4.74, 9.48, 9.37], [6.67, 0.2, 5.2], [10.33, 4.53, 3.34], [3.02, 3.94, 8.25], [8.74, 10.41, 8.94], [6.49, 5.94, 9.22], [10.08, 0.28, 1.4], [5.59, 1.32, 0.37], [9.54, 8.34, 4.22], [10.23, 5.52, 7.34]], "O": [[8.21, 4.33, 2.44], [5.6, 9.37, 4.2], [4.75, 6.82, 5.07], [7.44, 2.4, 4.52], [10.21, 0.62, 7.31], [8.04, 1.5, 0.9], [4.07, 0.58, 4.94], [3.65, 2.62, 1.16], [4.69, 3.05, 3.7], [6.55, 0.15, 9.36], [7.95, 4.53, 10.71], [8.59, 9.94, 0.18], [5.9, 9.73, 0.63], [0.12, 6.29, 5.15], [3.5, 7.58, 10.69], [8.09, 4.22, 8.0], [9.06, 4.38, 5.52], [5.18, 10.99, 7.25], [0.93, 6.07, 9.35], [1.95, 9.71, 10.09], [3.14, 8.1, 8.19], [3.76, 0.57, 10.07], [7.26, 8.32, 2.47], [0.08, 9.43, 5.82], [1.23, 7.62, 0.5], [7.91, 9.63, 6.8], [6.06, 4.44, 5.72], [4.7, 5.55, 7.79], [6.89, 8.3, 9.75], [4.48, 2.2, 7.74], [1.39, 0.85, 1.09], [2.63, 2.47, 6.23], [10.43, 9.07, 2.16], [10.95, 5.29, 1.01], [2.42, 5.77, 6.7], [6.38, 2.69, 9.48], [2.3, 10.61, 7.19], [1.59, 1.89, 8.97], [1.77, 7.22, 3.02], [6.48, 0.59, 2.75], [2.0, 3.94, 10.64], [3.93, 10.97, 2.0], [3.39, 5.52, 1.59], [10.56, 3.79, 9.46], [1.11, 3.32, 4.08], [9.58, 2.16, 2.84], [7.23, 1.79, 6.99], [9.15, 10.79, 4.55], [0.67, 0.95, 4.98], [4.56, 4.57, 10.18], [9.72, 6.67, 2.79], [5.66, 7.96, 7.4], [6.22, 3.37, 1.48], [9.0, 1.81, 9.3], [4.46, 8.1, 2.34], [7.38, 7.5, 5.05], [6.64, 6.48, 0.56], [5.95, 5.7, 2.98], [2.45, 8.13, 5.71], [9.2, 7.45, 0.16], [0.12, 3.17, 7.01], [10.91, 0.44, 9.95], [3.01, 5.13, 4.28], [8.34, 6.93, 7.63], [0.6, 8.34, 8.22]], "Ta": [[3.92, 6.95, 6.85], [7.5, 8.43, 0.5], [7.72, 2.35, 2.56], [1.87, 0.5, 10.37], [4.86, 4.75, 4.24]], "Ti": [[3.59, 0.78, 6.6], [10.55, 7.39, 1.34], [5.3, 9.99, 2.39], [7.59, 3.51, 6.06], [5.96, 7.63, 3.73], [1.87, 6.56, 4.7], [10.82, 1.97, 8.65], [3.02, 7.28, 1.49], [1.8, 7.84, 9.78]]}}, "density": {"method": "The volume that VASP's r²SCAN+rVV10 gave after the learned potential's quench.", "known_error": "It was 4% from the measured density (root mean square) in 45 oxide glasses and dense films.", "g_per_cm3": 5.61}, "thermal_conductivity": {"method": "Calculated by the harmonic theory of Allen and Feldman, in r²SCAN+rVV10 without spin, by our plane-wave PAW DFT code. That relaxed the cell's atoms again at its volume, to 0.003 eV/Å, and found its force constants by perturbation theory, at 500 eV and Γ. They were interpolated to 4×4×4 wavevectors, with the long-ranged forces of the Born charges. A mode's diffusivity sums its couplings to the others by the heat flux, and we gave that sum's delta function a Gaussian's standard deviation of 1.1 meV, which is four spacings of the lower half of the modes. The modes have Bose–Einstein statistics, and the structure is frozen at every temperature. Anharmonicity, the long free paths of sound waves, any electrons' heat and a film's interfaces are left out.", "known_error": "It usually reads low, and it failed its check on films. For about 55 bulk oxide glasses at room temperature, it gave a median 0.8 of the measured value, and 0.65 to 1.1 for eight in ten. About a quarter of those were measured as diffusivities, which we multiplied by our own heat capacities. For 19 oxide and nitride films the median was 0.8 too, but that range was 0.5 to 1.6, and it predicted the changes between one laboratory's films no better than assuming none. In–Zn and In–Ga–Zn oxides read 0.45 to 0.75, and no oxide of Hf or Zr could be checked. Other temperatures are nearly unchecked, and the cold values can be much lower still, as Si₃N₄'s was at 100 K.", "at_300_k_w_per_m_k": 0.744, "along_x_y_and_z_at_300_k_w_per_m_k": [0.674, 0.734, 0.823], "by_temperature_w_per_m_k": {"100 K": 0.381, "150 K": 0.521, "200 K": 0.621, "250 K": 0.692, "300 K": 0.744, "400 K": 0.809, "500 K": 0.846, "600 K": 0.868}}, "dielectric_response": {"method": "Perturbation theory in r²SCAN+rVV10 by our DFT code, on a shifted 2×2×2 mesh, with the ions' part from the harmonic modes at Γ. One soft mode can dominate that part in a cell.", "known_error": "These weren't themselves checked against measurements. In 356 oxide cells both constants were a median 2% above those of a method in VASP, whose static constant erred by about 25% against measured oxides. That one was 1.6 to 1.8 times too high for five of nine films with much La or Zr, and only 0.4 to 0.6 of the four highest measured constants, those of Nb₂O₅, SrTa₂O₆, LaLuO₃ and a bismuth borate.", "electronic_dielectric_constant": 4.16, "static_dielectric_constant": 20.7, "mean_born_charges_e": {"Ge": 3.66, "La": 4.32, "O": -2.32, "Ta": 5.59, "Ti": 4.74}}, "run_times": ["r²SCAN+rVV10 relaxation, perturbation theory with a field and Allen–Feldman sums in our DFT code (99 atoms): 577 s on 16 vCPUs (AMD EPYC)."]}